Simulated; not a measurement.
{"material": "Pd₂B on AlN(10-10)", "family": "contacts to nitride semiconductors", "design": {"semiconductor": "AlN", "face": "(10-10)", "contact": "Pd2B"}, "name": "Pd₂B on AlN(10-10)", "semiconductor": "AlN", "semiconductor_face": "(10-10)", "contact": "Pd2B", "contact_structure": "relaxed from COD 1511294", "contact_space_group": "Pnnm", "spin": "none, so any magnetic order is left out", "terminating_element": null, "segregated_element": null, "method": "Periodic cells of alternating semiconductor and contact, each with two interfaces and its own orientation of the contact, which takes the strain. The learned potential PET-MAD chose each cell's endings and arrangement. Our DFT code then relaxed all but the semiconductor's middle in r²SCAN (PAW, 480 eV). A barrier joins r²SCAN's Fermi level to the bulk's HSE06 band edges through the electrostatic potential in that middle, with spin–orbit coupling in the valence edge. It and the interface energy are means of the cell's two interfaces. The interface energy is against the bulk semiconductor and the strained contact, whose strain energy is the learned potential's, at the chemical potentials given, which are in the middle of any range that is left free, and against the pure element for any added atoms. That with no reservoir has each cell at the potentials that favour it least, of those that the two crystals allow. A relaxation has settled once its forces are under 0.12 eV/Å and the next step promises under 0.03 eV, or once they are under 0.35 eV/Å and two steps have gained under 0.03 eV.", "check_against_measurements": {"summary": "This method failed its comparison with measurements on such contacts. Against published electron barriers of 13 contacts on GaN and AlN, it was 1.16 eV off (root mean square), though studies of n-type and p-type layers differ by more than that among themselves. Within one study, the difference between two contacts was 1.00 eV off, which is worse than the 0.42 eV of predicting none. AlGaN₂, BN, most compounds and interface energies are unchecked. That comparison came before the search was made to favour stoichiometric faces, and a rerun of most of its cases was still worse than predicting none. The calculated gaps of GaN and AlN are 3.15 and 5.61 eV, against a measured 3.43 (Liu et al., MRS Proceedings) and 6.02 (Physical Review B 82, 075208, 2010). So these values are this method's, and aren't known to be a real contact's.", "properties": {}}, "notes": ["every interface is clean and at 0 K; the search lets the outer 3 to 4 Å of each crystal mix, which for a reactive metal can take up most or all of the contact, as that may be only 11 Å thick", "the search is short and can miss the lowest arrangement, and the barriers have no image lowering or band bending", "the k-mesh is shifted to leave out the zone's centre, so states at a band's very edge aren't sampled; a negative barrier means that the Fermi level lies in the band, and its size is rough", "VASP supplied the band edges' small steps from the k-mesh to the true extrema, and the spin–orbit shift", "in choosing the cells, any more or less N than a stoichiometric face has was priced at whichever end of the semiconductor's range of chemical potentials favours it least"], "electron_barrier_eV": 2.26, "hole_barrier_eV": 3.35, "hse06_band_gap_eV": 5.61, "interface_energy_J_per_m2": 1.5, "interface_energy_with_no_reservoir_J_per_m2": 1.72, "values_are": "means over the cells", "cells_without_a_result": 0, "barrier_standard_error_eV": 0.17, "barrier_standard_error_is": "from these cells' scatter", "chemical_potentials_against_the_elements_eV": {"Al": -1.63, "N": -1.63, "Pd": -0.21, "B": -0.43}, "cells": [{"contact_face": "(100)", "contact_strains_percent": [-1.3, -3.1], "area_angstrom2": 30.9, "formula": "Al36B12N36Pd20", "electron_barrier_eV": 1.93, "hole_barrier_eV": 3.67, "interface_energy_J_per_m2": 1.33, "k_mesh": [6, 6, 1], "largest_force_eV_per_angstrom": 0.09, "relaxation_settled": true, "thickest_mixed_layer_angstrom": 0.0, "contact_atoms": 32, "contact_atoms_over_3.6_angstrom_from_the_semiconductors": 20, "structure_from_the_learned_potential": {"lattice_angstrom": [[3.106, 4.974, 0.0], [-3.106, 4.974, 0.0], [0.007, 0.005, 37.393]], "species": ["B", "B", "Pd", "Pd", "Pd", "Pd", "B", "B", "Al", "Al", "N", "N", "N", "N", "Al", "Al", "Al", "Al", "N", "N", "N", "N", "Al", "Al", "Al", "N", "Al", "N", "Al", "N", "Al", "N", "Al", "N", "Al", "N", "Al", "N", "Al", "N", "Al", "N", "Al", "N", "Al", "N", "Al", "N", "Al", "N", "Al", "N", "Al", "N", "Al", "N", "Al", "N", "Al", "N", "Al", "N", "Al", "N", "Al", "Al", "N", "N", "N", "N", "Al", "Al", "Al", "Al", "N", "N", "N", "N", "Al", "Al", "B", "B", "Pd", "Pd", "Pd", "Pd", "B", "B", "Pd", "Pd", "Pd", "Pd", "B", "B", "Pd", "Pd", "Pd", "Pd", "B", "B", "Pd", "Pd", "Pd", "Pd"], "cartesian_positions_angstrom": [[-1.554, 5.143, -15.006], [1.552, 5.143, -15.006], [1.549, 3.357, -13.872], [-1.556, 3.357, -13.872], [-0.001, 0.919, -13.719], [-0.001, 5.892, -13.719], [-0.001, 7.721, -12.528], [-0.001, 2.748, -12.528], [-0.0, 0.07, -11.305], [-0.0, 5.044, -11.305], [-0.0, 3.114, -11.139], [-0.0, 8.088, -11.139], [-1.554, 5.574, -10.356], [1.552, 5.574, -10.356], [1.552, 7.452, -10.265], [-1.554, 7.452, -10.265], [-1.554, 4.977, -8.519], [1.552, 4.977, -8.519], [-1.554, 3.079, -8.518], [1.552, 3.079, -8.518], [-0.001, 5.569, -7.642], [-0.001, 0.595, -7.642], [-0.001, 7.465, -7.603], [-0.001, 2.491, -7.602], [0.0, 4.987, -5.82], [-0.0, 3.088, -5.838], [0.0, 0.013, -5.82], [-0.0, 8.062, -5.838], [-1.553, 2.501, -4.931], [1.553, 5.576, -4.931], [1.553, 2.501, -4.931], [-1.553, 5.576, -4.931], [1.553, 4.988, -3.138], [1.553, 3.089, -3.138], [-1.553, 4.988, -3.138], [-1.553, 3.089, -3.138], [0.0, 2.501, -2.242], [0.0, 0.602, -2.242], [0.0, 7.475, -2.242], [0.0, 5.576, -2.242], [0.0, 0.014, -0.448], [0.0, 8.062, -0.448], [0.0, 4.988, -0.448], [0.0, 3.089, -0.448], [1.553, 2.501, 0.448], [-1.553, 5.576, 0.448], [-1.553, 2.501, 0.448], [1.553, 5.576, 0.448], [-1.553, 4.988, 2.242], [-1.553, 3.089, 2.242], [1.553, 4.988, 2.242], [1.553, 3.089, 2.242], [0.0, 7.475, 3.138], [0.0, 5.576, 3.138], [0.0, 2.501, 3.138], [0.0, 0.602, 3.138], [0.0, 4.988, 4.931], [0.0, 3.089, 4.931], [0.0, 0.014, 4.931], [0.0, 8.062, 4.931], [-1.553, 2.501, 5.82], [1.553, 5.576, 5.837], [1.553, 2.501, 5.82], [-1.553, 5.576, 5.837], [1.554, 4.979, 7.602], [-1.552, 4.979, 7.602], [1.554, 3.083, 7.643], [-1.552, 3.083, 7.643], [0.0, 5.568, 8.517], [0.0, 0.594, 8.517], [0.001, 2.491, 8.519], [0.001, 7.465, 8.519], [0.002, 4.966, 10.264], [0.002, 9.939, 10.264], [0.002, 3.088, 10.357], [0.002, 8.061, 10.357], [1.555, 5.602, 11.139], [-1.551, 5.602, 11.139], [1.555, 2.559, 11.306], [-1.551, 2.559, 11.306], [-1.55, 5.239, 12.528], [1.556, 5.239, 12.528], [1.56, 3.411, 13.721], [-1.546, 3.411, 13.721], [0.004, 5.848, 13.867], [0.004, 0.875, 13.867], [0.006, 2.66, 15.007], [0.006, 7.634, 15.007], [-1.546, 6.927, 16.231], [1.56, 6.927, 16.231], [0.007, 9.356, 16.289], [0.007, 4.383, 16.289], [1.56, 5.166, 17.472], [-1.546, 5.166, 17.472], [0.008, 5.901, 18.675], [0.008, 0.927, 18.675], [1.56, 3.413, 18.718], [-1.546, 3.413, 18.718], [0.006, 7.653, 19.922], [0.006, 2.68, 19.922], [-1.547, 6.869, 21.104], [1.558, 6.869, 21.104], [0.006, 9.415, 21.163], [0.006, 4.442, 21.163]]}, "structure_relaxed_in_r2scan": {"lattice_angstrom": [[3.106, 4.974, 0.0], [-3.106, 4.974, 0.0], [0.005, -0.027, 37.355]], "species": ["B", "B", "Pd", "Pd", "Pd", "Pd", "B", "B", "Al", "Al", "N", "N", "N", "N", "Al", "Al", "Al", "Al", "N", "N", "N", "N", "Al", "Al", "Al", "N", "Al", "N", "Al", "N", "Al", "N", "Al", "N", "Al", "N", "Al", "N", "Al", "N", "Al", "N", "Al", "N", "Al", "N", "Al", "N", "Al", "N", "Al", "N", "Al", "N", "Al", "N", "Al", "N", "Al", "N", "Al", "N", "Al", "N", "Al", "Al", "N", "N", "N", "N", "Al", "Al", "Al", "Al", "N", "N", "N", "N", "Al", "Al", "B", "B", "Pd", "Pd", "Pd", "Pd", "B", "B", "Pd", "Pd", "Pd", "Pd", "B", "B", "Pd", "Pd", "Pd", "Pd", "B", "B", "Pd", "Pd", "Pd", "Pd"], "cartesian_positions_angstrom": [[-1.553, 5.19, -14.982], [1.552, 5.19, -14.982], [1.553, 3.395, -13.808], [-1.553, 3.395, -13.808], [-0.0, 0.977, -13.701], [-0.0, 5.951, -13.701], [-0.0, 7.735, -12.509], [-0.0, 2.762, -12.509], [-0.0, 0.089, -11.337], [-0.0, 5.063, -11.337], [-0.0, 3.127, -11.114], [-0.0, 8.101, -11.114], [-1.553, 5.586, -10.344], [1.553, 5.586, -10.344], [1.553, 7.459, -10.267], [-1.553, 7.459, -10.267], [-1.553, 4.988, -8.543], [1.553, 4.988, -8.543], [-1.553, 3.09, -8.503], [1.553, 3.09, -8.503], [-0.0, 5.574, -7.635], [-0.0, 0.601, -7.635], [-0.0, 7.472, -7.61], [-0.0, 2.499, -7.61], [-0.0, 4.989, -5.833], [-0.0, 3.09, -5.826], [-0.0, 0.015, -5.833], [-0.0, 8.063, -5.826], [-1.553, 2.501, -4.931], [1.553, 5.576, -4.931], [1.553, 2.501, -4.931], [-1.553, 5.576, -4.931], [1.553, 4.988, -3.138], [1.553, 3.089, -3.138], [-1.553, 4.988, -3.138], [-1.553, 3.089, -3.138], [0.0, 2.501, -2.242], [0.0, 0.602, -2.242], [0.0, 7.475, -2.242], [0.0, 5.576, -2.242], [0.0, 0.014, -0.448], [0.0, 8.062, -0.448], [0.0, 4.988, -0.448], [0.0, 3.089, -0.448], [1.553, 2.501, 0.448], [-1.553, 5.576, 0.448], [-1.553, 2.501, 0.448], [1.553, 5.576, 0.448], [-1.553, 4.988, 2.242], [-1.553, 3.089, 2.242], [1.553, 4.988, 2.242], [1.553, 3.089, 2.242], [0.0, 7.475, 3.138], [0.0, 5.576, 3.138], [0.0, 2.501, 3.138], [0.0, 0.602, 3.138], [0.0, 4.988, 4.931], [0.0, 3.089, 4.931], [0.0, 0.014, 4.931], [0.0, 8.062, 4.931], [-1.553, 2.501, 5.833], [1.553, 5.575, 5.826], [1.553, 2.501, 5.833], [-1.553, 5.575, 5.826], [1.554, 4.982, 7.61], [-1.552, 4.982, 7.61], [1.554, 3.084, 7.636], [-1.552, 3.084, 7.636], [0.001, 5.571, 8.505], [0.001, 0.598, 8.505], [0.001, 2.496, 8.544], [0.001, 7.469, 8.544], [0.001, 4.964, 10.269], [0.001, 9.937, 10.269], [0.001, 3.091, 10.345], [0.001, 8.064, 10.345], [1.554, 5.604, 11.117], [-1.552, 5.604, 11.117], [1.554, 2.567, 11.338], [-1.552, 2.567, 11.338], [-1.551, 5.232, 12.512], [1.555, 5.232, 12.512], [1.556, 3.445, 13.704], [-1.55, 3.445, 13.704], [0.002, 5.862, 13.812], [0.002, 0.888, 13.812], [0.003, 2.681, 14.985], [0.003, 7.655, 14.985], [-1.55, 6.941, 16.179], [1.556, 6.941, 16.179], [0.004, 9.346, 16.302], [0.004, 4.372, 16.302], [1.557, 5.198, 17.431], [-1.549, 5.198, 17.431], [0.004, 6.034, 18.566], [0.004, 1.061, 18.566], [1.557, 3.547, 18.791], [-1.549, 3.547, 18.791], [0.004, 7.683, 19.927], [0.004, 2.71, 19.927], [-1.549, 6.855, 21.055], [1.557, 6.855, 21.055], [0.004, 9.424, 21.178], [0.004, 4.45, 21.178]]}}, {"contact_face": "(010)", "contact_strains_percent": [5.6, -1.3], "area_angstrom2": 30.9, "formula": "Al36B12N36Pd20", "electron_barrier_eV": 2.4, "hole_barrier_eV": 3.21, "interface_energy_J_per_m2": 1.56, "k_mesh": [6, 6, 1], "largest_force_eV_per_angstrom": 0.11, "relaxation_settled": true, "thickest_mixed_layer_angstrom": 0.0, "contact_atoms": 32, "contact_atoms_over_3.6_angstrom_from_the_semiconductors": 20, "structure_from_the_learned_potential": {"lattice_angstrom": [[3.106, 4.974, 0.0], [-3.106, 4.974, 0.0], [0.002, -4.97, 37.62]], "species": ["Pd", "Pd", "B", "B", "Pd", "Pd", "Pd", "Pd", "B", "B", "Al", "Al", "N", "N", "N", "N", "Al", "Al", "Al", "Al", "N", "N", "N", "N", "Al", "Al", "Al", "N", "Al", "N", "Al", "N", "Al", "N", "Al", "N", "Al", "N", "Al", "N", "Al", "N", "Al", "N", "Al", "N", "Al", "N", "Al", "N", "Al", "N", "Al", "N", "Al", "N", "Al", "N", "Al", "N", "Al", "N", "Al", "N", "Al", "N", "Al", "Al", "N", "N", "N", "N", "Al", "Al", "Al", "Al", "N", "N", "N", "N", "Al", "Al", "B", "B", "Pd", "Pd", "Pd", "Pd", "B", "B", "Pd", "Pd", "Pd", "Pd", "B", "B", "Pd", "Pd", "Pd", "Pd", "B", "B", "Pd", "Pd"], "cartesian_positions_angstrom": [[0.0, 6.029, -15.811], [0.0, 1.055, -15.811], [-1.555, 4.794, -15.108], [1.551, 4.794, -15.108], [-0.001, 8.579, -14.32], [-0.001, 3.605, -14.32], [-1.554, 6.19, -13.349], [1.552, 6.19, -13.349], [-0.001, 7.451, -12.484], [-0.001, 2.477, -12.484], [-0.001, 5.065, -11.34], [-0.001, 0.091, -11.34], [-0.001, 8.103, -11.194], [-0.001, 3.129, -11.194], [-1.554, 5.571, -10.331], [1.552, 5.571, -10.331], [-1.554, 7.462, -10.284], [1.552, 7.461, -10.284], [-1.554, 4.978, -8.513], [1.552, 4.978, -8.514], [1.552, 3.081, -8.529], [-1.554, 3.081, -8.529], [-0.001, 5.57, -7.634], [-0.001, 0.596, -7.634], [-0.001, 7.465, -7.61], [-0.001, 2.491, -7.61], [0.0, 4.987, -5.82], [-0.0, 3.088, -5.839], [0.0, 0.013, -5.82], [-0.0, 8.062, -5.839], [-1.553, 2.501, -4.931], [1.553, 5.576, -4.931], [1.553, 2.501, -4.931], [-1.553, 5.576, -4.931], [1.553, 4.988, -3.138], [1.553, 3.089, -3.138], [-1.553, 4.988, -3.138], [-1.553, 3.089, -3.138], [0.0, 2.501, -2.242], [0.0, 0.602, -2.242], [0.0, 7.475, -2.242], [0.0, 5.576, -2.242], [0.0, 0.014, -0.448], [0.0, 8.062, -0.448], [0.0, 4.988, -0.448], [0.0, 3.089, -0.448], [1.553, 2.501, 0.448], [-1.553, 5.576, 0.448], [-1.553, 2.501, 0.448], [1.553, 5.576, 0.448], [-1.553, 4.988, 2.242], [-1.553, 3.089, 2.242], [1.553, 4.988, 2.242], [1.553, 3.089, 2.242], [0.0, 7.475, 3.138], [0.0, 5.576, 3.138], [0.0, 2.501, 3.138], [0.0, 0.602, 3.138], [0.0, 4.988, 4.931], [0.0, 3.089, 4.931], [0.0, 0.014, 4.931], [0.0, 8.062, 4.931], [-1.553, 2.501, 5.82], [1.553, 5.576, 5.839], [1.553, 2.501, 5.82], [-1.553, 5.576, 5.839], [1.554, 4.98, 7.61], [-1.552, 4.98, 7.61], [1.554, 3.084, 7.633], [-1.552, 3.084, 7.633], [0.0, 0.597, 8.529], [0.0, 5.57, 8.529], [0.002, 7.467, 8.513], [0.002, 2.494, 8.513], [0.002, 9.95, 10.284], [0.002, 4.976, 10.284], [0.003, 8.059, 10.33], [0.003, 3.085, 10.33], [-1.552, 5.617, 11.197], [1.554, 5.617, 11.197], [-1.55, 2.582, 11.34], [1.556, 2.582, 11.34], [-1.549, 4.965, 12.486], [1.557, 4.965, 12.486], [0.002, 8.675, 13.352], [0.002, 3.702, 13.352], [-1.548, 6.084, 14.322], [1.558, 6.084, 14.323], [0.003, 7.277, 15.103], [0.002, 2.304, 15.103], [-1.55, 3.535, 15.817], [1.556, 3.535, 15.817], [0.004, 6.056, 16.871], [0.004, 1.083, 16.871], [-1.552, 4.808, 17.564], [1.554, 4.808, 17.564], [0.002, 8.552, 18.289], [0.002, 3.578, 18.289], [-1.55, 6.055, 19.337], [1.556, 6.055, 19.337], [0.001, 7.29, 20.05], [0.001, 2.317, 20.05], [1.556, 3.56, 20.755], [-1.55, 3.56, 20.755]]}, "structure_relaxed_in_r2scan": {"lattice_angstrom": [[3.106, 4.974, 0.0], [-3.106, 4.974, 0.0], [0.002, -4.985, 37.61]], "species": ["Pd", "Pd", "B", "B", "Pd", "Pd", "Pd", "Pd", "B", "B", "Al", "Al", "N", "N", "N", "N", "Al", "Al", "Al", "Al", "N", "N", "N", "N", "Al", "Al", "Al", "N", "Al", "N", "Al", "N", "Al", "N", "Al", "N", "Al", "N", "Al", "N", "Al", "N", "Al", "N", "Al", "N", "Al", "N", "Al", "N", "Al", "N", "Al", "N", "Al", "N", "Al", "N", "Al", "N", "Al", "N", "Al", "N", "Al", "N", "Al", "Al", "N", "N", "N", "N", "Al", "Al", "Al", "Al", "N", "N", "N", "N", "Al", "Al", "B", "B", "Pd", "Pd", "Pd", "Pd", "B", "B", "Pd", "Pd", "Pd", "Pd", "B", "B", "Pd", "Pd", "Pd", "Pd", "B", "B", "Pd", "Pd"], "cartesian_positions_angstrom": [[-0.0, 6.018, -15.854], [-0.0, 1.045, -15.854], [-1.553, 4.837, -15.084], [1.553, 4.837, -15.084], [-0.0, 8.673, -14.222], [-0.0, 3.699, -14.222], [-1.553, 6.286, -13.366], [1.553, 6.286, -13.366], [-0.0, 7.484, -12.476], [-0.0, 2.511, -12.476], [-0.0, 5.083, -11.367], [-0.0, 0.109, -11.367], [-0.0, 8.117, -11.165], [-0.0, 3.144, -11.165], [-1.553, 5.584, -10.325], [1.553, 5.584, -10.325], [-1.553, 7.471, -10.298], [1.553, 7.471, -10.298], [-1.553, 4.987, -8.538], [1.553, 4.987, -8.538], [1.553, 3.088, -8.515], [-1.553, 3.088, -8.515], [-0.0, 5.574, -7.627], [-0.0, 0.6, -7.627], [-0.0, 7.471, -7.621], [-0.0, 2.498, -7.621], [-0.0, 4.989, -5.835], [-0.0, 3.089, -5.826], [-0.0, 0.015, -5.835], [-0.0, 8.062, -5.826], [-1.553, 2.501, -4.931], [1.553, 5.576, -4.931], [1.553, 2.501, -4.931], [-1.553, 5.576, -4.931], [1.553, 4.988, -3.138], [1.553, 3.089, -3.138], [-1.553, 4.988, -3.138], [-1.553, 3.089, -3.138], [0.0, 2.501, -2.242], [0.0, 0.602, -2.242], [0.0, 7.475, -2.242], [0.0, 5.576, -2.242], [0.0, 0.014, -0.448], [0.0, 8.062, -0.448], [0.0, 4.988, -0.448], [0.0, 3.089, -0.448], [1.553, 2.501, 0.448], [-1.553, 5.576, 0.448], [-1.553, 2.501, 0.448], [1.553, 5.576, 0.448], [-1.553, 4.988, 2.242], [-1.553, 3.089, 2.242], [1.553, 4.988, 2.242], [1.553, 3.089, 2.242], [0.0, 7.475, 3.138], [0.0, 5.576, 3.138], [0.0, 2.501, 3.138], [0.0, 0.602, 3.138], [0.0, 4.988, 4.931], [0.0, 3.089, 4.931], [0.0, 0.014, 4.931], [0.0, 8.062, 4.931], [-1.553, 2.501, 5.834], [1.553, 5.575, 5.828], [1.553, 2.501, 5.834], [-1.553, 5.575, 5.828], [1.553, 4.981, 7.621], [-1.553, 4.981, 7.621], [1.553, 3.084, 7.628], [-1.553, 3.084, 7.628], [0.0, 0.599, 8.516], [0.0, 5.572, 8.516], [0.0, 7.47, 8.538], [0.0, 2.497, 8.538], [0.0, 9.953, 10.298], [0.0, 4.98, 10.298], [0.0, 8.066, 10.326], [0.0, 3.092, 10.326], [-1.552, 5.626, 11.167], [1.554, 5.626, 11.167], [-1.552, 2.591, 11.368], [1.553, 2.591, 11.368], [-1.552, 4.992, 12.477], [1.554, 4.992, 12.477], [0.001, 8.766, 13.367], [0.001, 3.792, 13.367], [-1.551, 6.178, 14.224], [1.554, 6.178, 14.224], [0.002, 7.316, 15.086], [0.002, 2.343, 15.086], [-1.551, 3.524, 15.855], [1.555, 3.524, 15.855], [0.002, 6.018, 16.799], [0.002, 1.044, 16.799], [-1.551, 4.817, 17.563], [1.555, 4.817, 17.563], [0.002, 8.574, 18.314], [0.002, 3.6, 18.314], [-1.551, 6.086, 19.3], [1.555, 6.086, 19.3], [0.002, 7.302, 20.05], [0.002, 2.329, 20.05], [1.555, 3.529, 20.814], [-1.551, 3.529, 20.814]]}}, {"contact_face": "(011)", "contact_strains_percent": [5.6, 3.1], "area_angstrom2": 30.9, "formula": "Al36B12N36Pd20", "electron_barrier_eV": 2.46, "hole_barrier_eV": 3.15, "interface_energy_J_per_m2": 1.6, "k_mesh": [6, 4, 1], "largest_force_eV_per_angstrom": 0.117, "relaxation_settled": true, "thickest_mixed_layer_angstrom": 0.0, "contact_atoms": 32, "contact_atoms_over_3.6_angstrom_from_the_semiconductors": 20, "structure_from_the_learned_potential": {"lattice_angstrom": [[0.0, 4.974, 0.0], [-6.212, 0.0, 0.0], [-2.482, -0.003, 37.924]], "species": ["B", "B", "Pd", "Pd", "Pd", "Pd", "B", "B", "Al", "Al", "N", "N", "N", "N", "Al", "Al", "Al", "Al", "N", "N", "N", "N", "Al", "Al", "Al", "N", "Al", "N", "Al", "N", "Al", "N", "Al", "N", "Al", "N", "Al", "N", "Al", "N", "Al", "N", "Al", "N", "Al", "N", "Al", "N", "Al", "N", "Al", "N", "Al", "N", "Al", "N", "Al", "N", "Al", "N", "Al", "N", "Al", "N", "Al", "Al", "N", "N", "N", "N", "Al", "Al", "Al", "Al", "N", "N", "N", "N", "Al", "Al", "B", "B", "Pd", "Pd", "Pd", "Pd", "B", "B", "Pd", "Pd", "Pd", "Pd", "B", "B", "Pd", "Pd", "Pd", "Pd", "B", "B", "Pd", "Pd", "Pd", "Pd"], "cartesian_positions_angstrom": [[-1.539, 2.534, -15.182], [-4.642, 4.916, -15.106], [-0.043, 3.748, -14.224], [-3.08, 3.768, -14.218], [-1.561, 1.389, -13.407], [-4.662, 1.215, -13.343], [-6.14, 2.544, -12.478], [-3.185, 2.55, -12.476], [-3.134, 0.088, -11.354], [-6.185, 0.089, -11.352], [-6.2, 3.131, -11.164], [-3.121, 3.131, -11.162], [-1.554, 0.6, -10.379], [-4.659, 0.597, -10.314], [-1.554, 2.49, -10.29], [-4.66, 2.48, -10.252], [-1.554, 4.98, -8.534], [-4.66, 4.976, -8.506], [-1.554, 3.081, -8.534], [-4.66, 3.082, -8.507], [-0.007, 0.596, -7.639], [-3.101, 0.596, -7.639], [-3.103, 2.492, -7.606], [-0.005, 2.492, -7.606], [-0.002, 0.013, -5.821], [-0.002, 3.088, -5.837], [-3.104, 0.013, -5.821], [-3.105, 3.088, -5.837], [-1.553, 2.501, -4.931], [-1.553, 0.602, -4.931], [-4.659, 2.501, -4.931], [-4.659, 0.602, -4.931], [-4.659, 0.014, -3.138], [-4.659, 3.089, -3.138], [-1.553, 0.014, -3.138], [-1.553, 3.089, -3.138], [0.0, 2.501, -2.242], [0.0, 0.602, -2.242], [-3.106, 2.501, -2.242], [-3.106, 0.602, -2.242], [-3.106, 0.014, -0.448], [-3.106, 3.089, -0.448], [0.0, 0.014, -0.448], [0.0, 3.089, -0.448], [-4.659, 2.501, 0.448], [-4.659, 0.602, 0.448], [-1.553, 2.501, 0.448], [-1.553, 0.602, 0.448], [-1.553, 0.014, 2.242], [-1.553, 3.089, 2.242], [-4.659, 0.014, 2.242], [-4.659, 3.089, 2.242], [-3.106, 2.501, 3.138], [-3.106, 0.602, 3.138], [0.0, 2.501, 3.138], [0.0, 0.602, 3.138], [0.0, 0.014, 4.931], [0.0, 3.089, 4.931], [-3.106, 0.014, 4.931], [-3.106, 3.089, 4.931], [-1.551, 2.501, 5.821], [-1.552, 0.602, 5.837], [-4.661, 2.501, 5.821], [-4.661, 0.602, 5.837], [-1.548, 4.979, 7.606], [-4.662, 4.979, 7.606], [-4.664, 3.084, 7.638], [-1.546, 3.084, 7.638], [-3.105, 0.597, 8.507], [0.0, 0.596, 8.534], [-3.105, 2.491, 8.505], [-6.21, 2.495, 8.534], [-3.104, 4.968, 10.253], [-6.21, 4.977, 10.291], [-3.104, 3.084, 10.313], [-6.209, 3.088, 10.377], [-4.644, 0.645, 11.165], [-1.565, 0.644, 11.168], [-1.578, 2.579, 11.352], [-4.629, 2.579, 11.352], [-4.579, 0.058, 12.475], [-1.623, 0.054, 12.48], [-3.105, 3.695, 13.343], [-6.207, 3.869, 13.408], [-4.674, 1.26, 14.229], [-1.501, 1.256, 14.227], [-3.116, 2.425, 15.106], [-0.014, 5.013, 15.187], [-4.641, 3.754, 15.977], [-1.55, 3.693, 15.974], [-5.958, 1.235, 16.85], [-2.858, 1.272, 16.823], [-4.429, 4.967, 17.68], [-1.338, 2.502, 17.684], [-2.906, 3.763, 18.555], [-6.018, 3.713, 18.553], [-4.226, 1.227, 19.375], [-1.126, 1.277, 19.378], [-2.698, 4.993, 20.245], [-5.816, 2.482, 20.246], [-1.174, 3.758, 21.105], [-4.288, 3.725, 21.081], [-2.482, 1.207, 21.958], [-5.602, 1.275, 21.954]]}, "structure_relaxed_in_r2scan": {"lattice_angstrom": [[0.0, 4.974, 0.0], [-6.212, 0.0, 0.0], [-2.551, -0.03, 38.025]], "species": ["B", "B", "Pd", "Pd", "Pd", "Pd", "B", "B", "Al", "Al", "N", "N", "N", "N", "Al", "Al", "Al", "Al", "N", "N", "N", "N", "Al", "Al", "Al", "N", "Al", "N", "Al", "N", "Al", "N", "Al", "N", "Al", "N", "Al", "N", "Al", "N", "Al", "N", "Al", "N", "Al", "N", "Al", "N", "Al", "N", "Al", "N", "Al", "N", "Al", "N", "Al", "N", "Al", "N", "Al", "N", "Al", "N", "Al", "Al", "N", "N", "N", "N", "Al", "Al", "Al", "Al", "N", "N", "N", "N", "Al", "Al", "B", "B", "Pd", "Pd", "Pd", "Pd", "B", "B", "Pd", "Pd", "Pd", "Pd", "B", "B", "Pd", "Pd", "Pd", "Pd", "B", "B", "Pd", "Pd", "Pd", "Pd"], "cartesian_positions_angstrom": [[-1.559, 2.545, -15.208], [-4.654, 4.952, -15.105], [-0.046, 3.741, -14.218], [-3.081, 3.78, -14.205], [-1.582, 1.413, -13.422], [-4.667, 1.192, -13.307], [-6.11, 2.543, -12.485], [-3.212, 2.551, -12.479], [-3.133, 0.113, -11.371], [-6.181, 0.116, -11.367], [-6.203, 3.153, -11.173], [-3.122, 3.152, -11.163], [-1.551, 0.622, -10.358], [-4.658, 0.609, -10.284], [-1.555, 2.508, -10.317], [-4.663, 2.49, -10.277], [-1.552, 4.994, -8.556], [-4.659, 4.985, -8.518], [-1.553, 3.092, -8.532], [-4.66, 3.089, -8.503], [-0.007, 0.602, -7.625], [-3.098, 0.602, -7.626], [-3.102, 2.499, -7.621], [-0.005, 2.499, -7.62], [-0.003, 0.015, -5.834], [-0.002, 3.089, -5.827], [-3.103, 0.015, -5.835], [-3.104, 3.089, -5.828], [-1.553, 2.501, -4.931], [-1.553, 0.602, -4.931], [-4.659, 2.501, -4.931], [-4.659, 0.602, -4.931], [-4.659, 0.014, -3.138], [-4.659, 3.089, -3.138], [-1.553, 0.014, -3.138], [-1.553, 3.089, -3.138], [0.0, 2.501, -2.242], [0.0, 0.602, -2.242], [-3.106, 2.501, -2.242], [-3.106, 0.602, -2.242], [-3.106, 0.014, -0.448], [-3.106, 3.089, -0.448], [0.0, 0.014, -0.448], [0.0, 3.089, -0.448], [-4.659, 2.501, 0.448], [-4.659, 0.602, 0.448], [-1.553, 2.501, 0.448], [-1.553, 0.602, 0.448], [-1.553, 0.014, 2.242], [-1.553, 3.089, 2.242], [-4.659, 0.014, 2.242], [-4.659, 3.089, 2.242], [-3.106, 2.501, 3.138], [-3.106, 0.602, 3.138], [0.0, 2.501, 3.138], [0.0, 0.602, 3.138], [0.0, 0.014, 4.931], [0.0, 3.089, 4.931], [-3.106, 0.014, 4.931], [-3.106, 3.089, 4.931], [-1.55, 2.501, 5.833], [-1.551, 0.602, 5.827], [-4.661, 2.501, 5.834], [-4.66, 0.602, 5.827], [-1.545, 4.983, 7.619], [-4.66, 4.983, 7.62], [-4.664, 3.086, 7.624], [-1.543, 3.086, 7.624], [-3.101, 0.6, 8.501], [0.003, 0.603, 8.53], [-3.103, 2.495, 8.516], [-6.209, 2.504, 8.554], [-3.096, 4.972, 10.275], [-6.204, 4.991, 10.315], [-3.102, 3.092, 10.282], [-6.209, 3.105, 10.356], [-4.637, 0.66, 11.161], [-1.556, 0.662, 11.17], [-1.579, 2.598, 11.364], [-4.626, 2.595, 11.368], [-4.544, 0.055, 12.475], [-1.646, 0.049, 12.482], [-3.085, 3.67, 13.306], [-6.17, 3.888, 13.415], [-4.666, 1.281, 14.203], [-1.485, 1.242, 14.214], [-3.089, 2.45, 15.101], [0.027, 5.015, 15.203], [-4.57, 3.804, 16.003], [-1.504, 3.659, 15.966], [-6.005, 1.22, 16.868], [-2.908, 1.334, 16.841], [-4.443, 5.003, 17.732], [-1.363, 2.525, 17.716], [-2.873, 3.844, 18.573], [-6.005, 3.702, 18.576], [-4.281, 1.214, 19.445], [-1.205, 1.357, 19.445], [-2.712, 5.006, 20.304], [-5.844, 2.512, 20.287], [-1.169, 3.813, 21.177], [-4.282, 3.699, 21.154], [-2.575, 1.162, 22.056], [-5.724, 1.307, 22.014]]}}], "notes_on_the_results": {"notes": ["the search could add or remove atoms at the chemical potentials given, as if from a reservoir, and the interface energy includes what that gained; had the two crystals been their only source, with pure elements left over, the same cells would give 1.72 J/m², or less if those elements reacted in turn"]}, "run_times": ["structure search with the learned potential PET-MAD, 4 runs (104 to 163 atoms): 444 to 748 s each on 16 vCPUs (AMD EPYC).", "r²SCAN relaxation in our DFT code, 3 runs (104 atoms): 317 to 346 s each on 16 vCPUs (Intel Xeon).", "r²SCAN single point in our DFT code (104 atoms): 344 s on 16 vCPUs (Intel Xeon).", "r²SCAN single point in our DFT code, 2 runs (104 atoms): 100 to 116 s each on 16 vCPUs (Intel Xeon)."]}